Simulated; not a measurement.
{"material": "Fm-3m Pt(100) on Fm-3m TiC(100)", "family": "joints between two conductors", "design": {"substrate": "TiC", "film": "Pt", "fit": 1}, "method": "One abrupt interface between two stoichiometric slabs in vacuum, at 0 K, with the film strained to the substrate. Indices are on the axes of each space group's standard setting. Each crystal was relaxed beforehand in r²SCAN+rVV10 in VASP. The learned potential PET-MAD ranked its faces and endings, and with D3 chose the arrangement, and but for magnetic metals and some other magnets set the film's thinning and inner displacements and each slab's far face, which DFT holds as they are. r²SCAN+rVV10 in our DFT code (PAW, 480 eV, dipole correction) relaxed up to 6 Å on each side of the interface, and the same atoms of each slab alone, for up to three pairs of endings. The values are those of the pair with the highest work of separation less the cost of its two cuts, which is the potential's less what the bare slabs gain in DFT.", "check_against_measurements": {"summary": "The works were compared with published values for 30 pairs. The 6 pairs of solid elements, whose values rest on estimated surface energies, were 0.27 J/m² off (root mean square), but the 24 of a metal on a carbide, nitride or boride, mostly measured as liquid drops and then raised by 28% (the median by which the solid metals' calculated surface energies exceed their liquids' measured surface tensions), were 1.3 J/m² too high on average, and their differences hardly beat predicting none (1.15 against 1.26 J/m²). The work functions of 41 faces, nearly all of elements, were 0.31 eV off, and 0.11 eV too low on average. Works between other compounds, and the distance, are unchecked. About a fifth of the library was added after this comparison: most of its magnets, ordered alloys and semimetals, every crystal of over 24 atoms, and those with Pr, Nd or a noble gas.", "properties": {"work of separation": {"bar": "missed, with an error in a change of 1.18 J/m², against a bar of 0.45 and 1.44 for predicting no change", "least_change_taken_as_resolved": "1.45 J/m²"}, "contact potential": {"bar": "missed, with an error in a change of 0.41 eV, against a bar of 0.30 and 0.82 for predicting no change", "least_change_taken_as_resolved": "0.45 eV"}}}, "warnings": ["Nothing tests how far the two crystals would react in time, or whether this interface could be grown. Other faces, endings or oxygen contents can give very different values."], "substrate": {"formula": "TiC", "space_group": "Fm-3m", "lattice_lengths_A": [4.326, 4.326, 4.326], "face": "(100)", "cells_in_the_ending": 1, "outer_planes_before_relaxing": "TiC, TiC at 2.2 Å", "on_the_relaxed_bare_face": "each element's outermost atom lies at a depth of 0.0 Å for C and 0.1 Å for Ti", "bare_work_function_eV": 4.61}, "film": {"formula": "Pt", "space_group": "Fm-3m", "lattice_lengths_A": [3.935, 3.935, 3.935], "face": "(100)", "cells_in_the_ending": 1, "outer_planes_before_relaxing": "Pt, Pt at 2.0 Å", "note": "The lattice lengths are the unstrained crystal's, and the bare levels the strained film's.", "bare_work_function_eV": 5.84}, "fit": "5 cells of Pt(100) on 4 of TiC(100), with [031] along [011], in 37.4 Å² and 78 atoms; the film is strained by −1.7% and −1.7% in the plane and +2.6% along its normal", "values": {"work_of_separation_J_per_m2": 3.61, "shortest_distance_across_A": 2.11, "contact_potential_eV": 1.23}, "standard_errors": {}, "definitions": {"work_of_separation_J_per_m2": "The energy to part the interface into two relaxed slabs, with the film still strained.", "shortest_distance_across_A": "The shortest distance between an atom of the substrate and one of the film.", "contact_potential_eV": "The film's work function less the substrate's, on the bare faces that join."}, "search": ["the learned potential PET-MAD, with D3's dispersion, relaxed 32 placings, and has a work of separation of 3.80 J/m² for this one", "TiC ends, before relaxing and in one cell of its face, in TiC, TiC at 2.2 Å"], "other_endings": [], "bonding": "shortest distance across 2.11 Å (Pt–C, the film's atom first); contacts within 1.17 times their covalent radii and 0.7 Å of both atoms' shortest: Pt–C 10.7 per nm² at 2.11 Å, Pt–Ti 13.4 per nm² at 2.55–2.64 Å", "structure": {"cell_A": [[6.118, 0.0, 0.0], [0.0, 6.118, 0.0], [0.0, 0.0, 36.0]], "symbols": "Ti C Ti C Ti C Ti C Ti C Ti C Ti C Ti C Ti C Ti C Ti C Ti C Ti C Ti C Ti C Ti C Ti C Ti C Ti C Ti C Ti C Ti C Ti C Ti C Pt Pt Pt Pt Pt Pt Pt Pt Pt Pt Pt Pt Pt Pt Pt Pt Pt Pt Pt Pt Pt Pt Pt Pt Pt Pt Pt Pt Pt Pt", "substrate_atoms": 48, "positions_from_the_learned_potential_A": [[1.53, 1.53, 6.6], [6.12, 0.0, 6.5], [6.12, 0.0, 8.69], [1.53, 1.53, 8.67], [1.53, 1.53, 10.84], [6.12, 6.12, 10.83], [6.12, 0.0, 12.99], [1.53, 1.53, 13.0], [1.54, 1.53, 15.14], [0.0, 6.11, 15.15], [0.0, 6.12, 17.22], [1.56, 1.5, 17.33], [1.53, 4.59, 6.6], [6.12, 3.06, 6.5], [6.12, 3.06, 8.69], [1.53, 4.59, 8.67], [1.53, 4.59, 10.84], [6.12, 3.06, 10.83], [6.12, 3.06, 12.99], [1.53, 4.59, 13.0], [1.53, 4.58, 15.14], [6.12, 3.06, 15.14], [6.12, 3.06, 17.19], [1.5, 4.55, 17.34], [4.59, 1.53, 6.6], [3.06, 0.0, 6.5], [3.06, 0.0, 8.69], [4.59, 1.53, 8.67], [4.59, 1.53, 10.84], [3.06, 6.12, 10.83], [3.06, 0.0, 12.99], [4.59, 1.53, 13.0], [4.59, 1.54, 15.14], [3.06, 6.11, 15.14], [3.06, 6.12, 17.18], [4.62, 1.56, 17.33], [4.59, 4.59, 6.6], [3.06, 3.06, 6.5], [3.06, 3.06, 8.69], [4.59, 4.59, 8.67], [4.59, 4.59, 10.84], [3.06, 3.06, 10.83], [3.06, 3.06, 13.0], [4.59, 4.59, 13.0], [4.58, 4.59, 15.14], [3.06, 3.06, 15.17], [3.06, 3.06, 17.28], [4.56, 4.62, 17.34], [3.05, 3.05, 29.5], [3.66, 4.88, 27.54], [3.05, 3.05, 25.53], [3.65, 4.88, 23.51], [3.05, 3.05, 21.44], [3.82, 4.82, 19.32], [4.27, 0.6, 29.5], [4.89, 2.44, 27.54], [4.28, 0.6, 25.53], [4.88, 2.45, 23.51], [4.22, 0.62, 21.51], [4.82, 2.28, 19.32], [0.6, 1.83, 29.5], [1.22, 3.66, 27.54], [0.61, 1.83, 25.53], [1.22, 3.65, 23.51], [0.62, 1.88, 21.51], [1.28, 3.82, 19.32], [1.83, 5.5, 29.5], [2.44, 1.21, 27.54], [1.83, 5.5, 25.53], [2.45, 1.22, 23.51], [1.87, 5.48, 21.51], [2.28, 1.29, 19.32], [5.5, 4.27, 29.5], [6.11, 6.11, 27.54], [5.5, 4.27, 25.53], [6.11, 6.11, 23.52], [5.48, 4.23, 21.52], [6.11, 6.11, 19.73]], "relaxed_positions_A": [[1.53, 1.53, 6.6], [6.12, 0.0, 6.5], [6.12, 0.0, 8.69], [1.53, 1.53, 8.67], [1.53, 1.53, 10.84], [6.12, 6.12, 10.83], [6.12, 0.0, 12.99], [1.53, 1.53, 13.0], [1.54, 1.52, 15.14], [-0.0, 6.12, 15.16], [-0.0, 6.12, 17.27], [1.57, 1.5, 17.34], [1.53, 4.59, 6.6], [6.12, 3.06, 6.5], [6.12, 3.06, 8.69], [1.53, 4.59, 8.67], [1.53, 4.59, 10.84], [6.12, 3.06, 10.83], [6.12, 3.06, 12.99], [1.53, 4.59, 13.0], [1.52, 4.58, 15.14], [6.12, 3.06, 15.14], [6.12, 3.06, 17.21], [1.5, 4.55, 17.34], [4.59, 1.53, 6.6], [3.06, 0.0, 6.5], [3.06, 0.0, 8.69], [4.59, 1.53, 8.67], [4.59, 1.53, 10.84], [3.06, 6.12, 10.83], [3.06, 0.0, 12.99], [4.59, 1.53, 13.0], [4.59, 1.54, 15.14], [3.06, 6.12, 15.14], [3.06, 6.12, 17.21], [4.62, 1.57, 17.34], [4.59, 4.59, 6.6], [3.06, 3.06, 6.5], [3.06, 3.06, 8.69], [4.59, 4.59, 8.67], [4.59, 4.59, 10.84], [3.06, 3.06, 10.83], [3.06, 3.06, 13.0], [4.59, 4.59, 13.0], [4.57, 4.6, 15.14], [3.06, 3.06, 15.15], [3.06, 3.06, 17.26], [4.55, 4.62, 17.34], [3.05, 3.05, 29.52], [3.67, 4.89, 27.56], [3.05, 3.06, 25.54], [3.66, 4.88, 23.54], [3.05, 3.06, 21.44], [3.88, 4.8, 19.34], [4.28, 0.61, 29.52], [4.89, 2.44, 27.56], [4.28, 0.61, 25.54], [4.88, 2.45, 23.54], [4.22, 0.62, 21.55], [4.8, 2.23, 19.34], [0.6, 1.83, 29.52], [1.22, 3.67, 27.56], [0.61, 1.83, 25.54], [1.23, 3.66, 23.54], [0.62, 1.89, 21.55], [1.31, 3.89, 19.34], [1.83, 5.5, 29.52], [2.44, 1.22, 27.56], [1.83, 5.5, 25.54], [2.45, 1.23, 23.54], [1.89, 5.49, 21.56], [2.23, 1.31, 19.34], [5.5, 4.28, 29.52], [6.11, 6.11, 27.56], [5.5, 4.28, 25.54], [6.11, 6.11, 23.54], [5.49, 4.22, 21.55], [6.11, 6.12, 19.82]], "largest_force_eV_per_A": 0.054}, "run_times": ["structure search with the learned potential PET-MAD and D3 (78 atoms): 104 s on 16 vCPUs (AMD EPYC).", "r²SCAN+rVV10 relaxation of a slab in our DFT code, 3 runs (30 to 78 atoms): 55 to 333 s each on 16 vCPUs (Intel Xeon).", "r²SCAN+rVV10 single point of a slab in our DFT code, 3 runs (30 to 78 atoms): 28 to 147 s each on 16 vCPUs (AMD EPYC, Intel Xeon)."]}